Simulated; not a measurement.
{"formula": "CaSc2Pd4Ge4", "space_group": "Immm", "property": "plasma frequency and Fermi velocity", "method": {"name": "r²SCAN", "program": "The DFT code and BoltzTraP2 26.3.1", "known_error": "In our tests on 28 metals, its plasma frequencies missed the measured ones by 13% in the median and were mostly too high, most of all in the magnets Fe and FeSn, at 1.7 and 2.6 times the measured."}, "notes": ["BoltzTraP2 interpolated the bands from 454 irreducible k-points. The sums over the Fermi surface are at 300 K, without spin–orbit coupling. The plasma frequency is Drude's, unscreened. All electrons are taken to have one mean free path λ, which isn't calculated. Correlations that make electrons heavier are left out."], "values": {"plasma_frequency_eV": 2.87, "rms_fermi_velocity_1e5_m_per_s": 4.37, "resistivity_times_mean_free_path_1e-16_ohm_m2": 28.2, "lowest_plasma_frequency_eV": 2.26, "highest_plasma_frequency_eV": 3.71, "resistivity_times_mean_free_path_along_best_axis_1e-16_ohm_m2": 18.3, "resistivity_times_mean_free_path_along_worst_axis_1e-16_ohm_m2": 42.0}, "structure": {"cell": {"a": 4.02, "b": 7.146, "c": 13.491}, "sites": [["Ca", "2a", 0, 0, 0], ["Sc", "4j", 0.5, 0, 0.3771], ["Pd", "8l", 0, 0.2986, 0.3251], ["Ge", "4h", 0, 0.1756, 0.5], ["Ge", "4i", 0, 0, 0.225]], "relaxed_in": "r²SCAN", "starting_structure": "a calculated one, made by putting other elements into a structure from the Materials Project or the Crystallography Open Database and relaxing it with the learned potential PET-OMat"}, "ground_state": {"method": "r²SCAN", "program": "dft", "energy_above_hull_meV_per_atom": 0, "magnetic_order": "none"}, "notes_on_the_results": {"notes": ["The plasma frequency is 3.71 eV along a, 2.42 along c and 2.26 along b, with a root mean square of 2.87. On their own k-mesh, these sums have 0.29 states per eV and atom at the Fermi level.", "The resistivity times λ is 18.3 × 10⁻¹⁶ Ω m² along a, 35.9 along c and 42.0 along b, with a harmonic mean of 28.2."]}, "run_times": {"this_property": ["r²SCAN single point with band energies, 5 runs (11 atoms, 240 k-points): from 7 s (bands at 77 k-points) to 18 s (bands at 454 k-points) on 16 vCPUs (AMD EPYC), summing to 73 s.", "BoltzTraP2, band interpolation and Boltzmann transport, 3 runs (11 atoms, 6 bands): from 3 s (77 irreducible k-points) to 5 s (454 irreducible k-points) on 4 vCPUs (AMD EPYC), summing to 12 s.", "Together these used 20 vCPU-minutes."]}}